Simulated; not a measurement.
{"formula": "CdIBr2", "space_group": "P-1", "property": "relaxed structure and formation energy", "method": {"name": "r²SCAN+rVV10", "program": "dft", "known_error": "On layered crystals in our tests, it missed measured formation enthalpies by 0.08 eV per atom and volumes by 1.9% on average. Its competing phases and elements may have used any of our builds. Put on one zero, their energies agreed within 0.13 meV per atom in nine of ten, but about one magnetic run in fifty ended in another state."}, "notes": ["A learned potential took the relaxation's first steps, and DFT finished it. No distortion of lower symmetry was looked for, except any that an order of spins or orbitals brings, so the crystal may be unstable against one.", "The values with spin–orbit coupling rest on a further run, with no atom moved. All the others leave it out.", "The hull is built from a list of measured and predicted phases of these elements, in the same method. Most of those were relaxed by a learned potential and then loosely by DFT, which in a few left the potential's cell as it was.", "A label such as Br1 counts that element's sites, in the structure's order.", "The formation energy is relative to hcp Cd, solid I₂ and solid Br₂.", "Our list of phases has no other structure of this formula, so none was compared."], "caution": "Some of these results are doubtful; see the notes after them.", "structure": {"cell": {"a": 4.072, "b": 6.729, "c": 10.227, "alpha": 97.69, "beta": 95.62, "gamma": 90.03}, "sites": [["Cd", "2i", 0.2484, 0.2499, 0.001], ["I", "2i", 0.1089, 0.8159, 0.515], ["Br", "2i", 0.214, 0.5513, 0.8433], ["Br", "2i", 0.2899, 0.9451, 0.1545]], "relaxed_in": "r²SCAN+rVV10", "before_relaxation": {"source": "a calculated one from the Alexandria database", "space_group": "P-1", "cell": {"a": 4.169, "b": 6.924, "c": 11.21, "alpha": 94.44, "beta": 93.27, "gamma": 90.15}, "sites": [["Cd", "2i", 0.2499, 0.2494, 0.0003], ["I", "2i", 0.1085, 0.8253, 0.5272], ["Br", "2i", 0.2284, 0.5643, 0.8594], ["Br", "2i", 0.2723, 0.9336, 0.1397]]}}, "values": {"formation_energy_eV_per_atom": -0.726, "energy_above_hull_meV_per_atom": 60, "cohesive_energy_eV_per_atom": 2.16, "band_gap_eV": 1.05, "gap_is_direct": false, "least_direct_gap_eV": 1.08, "density_g_per_cm3": 4.8, "volume_Å3_per_atom": 34.55, "magnetic_order": "none", "formation_energy_with_spin_orbit_eV_per_atom": -0.723, "band_gap_with_spin_orbit_eV": 0.96, "least_direct_gap_with_spin_orbit_eV": 0.96, "dimensions_of_bonding": 2, "is_polar": false, "nearest_neighbours_Å": {"I–I": 2.68, "Cd–Br": 2.74}, "neighbours": {"Cd": "6 Br at 2.74 to 2.81 Å [CdBr₆ octahedron, angles 87 to 94°]", "I": "1 I at 2.68 Å", "Br1": "3 Cd (1 at 2.75, 1 at 2.80 and 1 at 2.81 Å)", "Br2": "3 Cd (1 at 2.74 and 2 at 2.80 Å)"}, "shortest_distances_of_other_pairs_Å": {"Cd–Cd": 3.92}, "lowest_mixture_of_other_formulas": [{"formula": "CdBr2", "space_group": "P6_3mc", "share_of_atoms": 0.75, "formation_energy_eV_per_atom": -1.048, "structure_is_from": "the Materials Project"}, {"formula": "I2", "share_of_atoms": 0.25}], "energy_above_that_mixture_meV_per_atom": 60}, "notes_on_the_results": {"notes": ["Through its 6 Br, Cd shares edges with 6 Cd. That count leaves out I.", "The strongest bonds, judged by their lengths, form layers and separate I₂ groups, and the shortest contact between those is I–Br at 3.99 Å.", "No moments survive from a start with parallel spins.", "The band gap is indirect, from the zone-boundary point k = (0, 0.5, −0.5) to the zone-boundary point k = (0, 0.5, 0). The least direct gap lies at the zone-boundary point k = (0, 0.5, 0). Here k is in the reciprocal axes of the conventional cell.", "At its size, the gap in r²SCAN+rVV10 is typically 20 to 40% too narrow, by our tests, and can be under half the real one."]}, "run_times": {"relaxation_and_ground_state": ["The learned potential PET-MAD, first guess at the structure, which DFT may not use (8 atoms): 13 s on 4 vCPUs (AMD EPYC).", "r²SCAN+rVV10 single point, 2 runs (8 atoms): 10 s (24 k-points) and 18 s (36 k-points, spin-polarised) on 4 vCPUs (Intel Xeon).", "r²SCAN+rVV10 relaxation, 3 runs (8 atoms): from 7 s (36 k-points, 2 steps) to 13 s (144 k-points, 4 steps) on 16 vCPUs (Intel Xeon), summing to 30 s.", "r²SCAN+rVV10 single point with band energies, 2 runs (8 atoms, 36 k-points): 7 s (bands at 123 k-points) and 11 s (bands at 46 k-points) on 16 vCPUs (Intel Xeon).", "r²SCAN+rVV10+SOC single point with band energies (8 atoms, 24 k-points, bands at 14 k-points): 7 s on 16 vCPUs (Intel Xeon).", "Together these used 17 vCPU-minutes."]}}